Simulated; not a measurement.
{"formula": "SrMoO4", "space_group": "I4_1/a", "property": "sound speeds, the Debye temperature, and rough estimates of the thermal conductivity", "method": {"name": "Christoffel's equation for sound, starting from the crystal as relaxed in revPBE", "program": "dft", "run_in": "revPBE", "by_quantity": ["Debye temperature, longitudinal speed of sound, transverse speed of sound: revPBE, from the elastic constants"], "in_general": "The elastic constants, from strained cells in the ground state's own method, give the speeds and the Debye temperature. Cahill's model gives the conductivity of a glass, and Slack's formula a rough one for the crystal, with no scattering calculated and the anharmonicity guessed from Poisson's ratio. In our test on 51 measured crystals, with r²SCAN's elastic constants, Slack's was typically off by a factor of 2.6, either way. The ground state's own program gives the stresses. Our own scripts fit the elastic constants to them, and apply the published formulas."}, "values": {"longitudinal_sound_speed_of_a_polycrystal_in_km/s": 4.56, "shear_sound_speed_of_a_polycrystal_in_km/s": 2.48, "Debye_mean_of_the_sound_speeds_in_km/s": 2.76, "highest_sound_speed_in_any_direction_in_km/s": 4.88, "lowest_sound_speed_in_any_direction_in_km/s": 2.22, "acoustic_impedance_of_a_polycrystal_in_MRayl": 19.8, "Debye_temperature_from_the_elastic_constants_in_K": 327, "least_lattice_thermal_conductivity_at_300_K_by_Cahill's_model_in_W/(m_K)": 0.78, "lattice_thermal_conductivity_at_300_K_by_Slack's_formula_in_W/(m_K)": 2.4}, "structure": {"origin_choice": 2, "cell": {"a": 5.525, "c": 12.405}, "sites": [["Sr", "4a", 0, 0.25, 0.125], ["Mo", "4b", 0, 0.25, 0.625], ["O", "16f", 0.1289, 0.0122, 0.7042]], "relaxed_in": "revPBE", "starting_structure": "a measured one from the Crystallography Open Database"}, "notes_on_the_results": {"notes": ["Sound, from the elastic constants by the DFT code's revPBE: in a polycrystal 4.56 km/s lengthwise and 2.48 in shear, from a bulk modulus of 54.8 GPa, a shear modulus of 26.7 GPa and a density of 4.34 g/cm³. Its acoustic impedance is 19.8 MRayl.", "The three waves' speeds in km/s are 4.71, 2.56 and 2.46 along a; 4.31, 2.46 and 2.46 along c. Over all directions they range from 2.22 to 4.88.", "Debye temperature: 327 K, from a mean speed of 2.76 km/s, which is over the single crystal's directions and weights the slowest waves most.", "Cahill's model gives 0.78 W/(m K) at 300 K for the conductivity that its lattice would have as a glass, which is roughly the least that it could have.", "Slack's formula gives 2.4 W/(m K) at 300 K, for 12 atoms in the primitive cell and a Grüneisen parameter of 1.72, which is only guessed from Poisson's ratio, 0.29. No scattering of phonons was calculated."]}, "run_times": {"this_calculation": ["revPBE relaxation in a fixed cell for the elastic constants, 4 runs (12 atoms, 128 k-points, 6 steps): 9 to 16 s each on 16 vCPUs (AMD EPYC), summing to 50 s.", "revPBE relaxation in a fixed cell for the elastic constants (12 atoms, 128 k-points, 1 step): 5 s on 4 vCPUs (Intel Xeon).", "Together these used 14 vCPU-minutes."]}}